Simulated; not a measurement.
{"defect": "a dangling bond on Si, backed by two O and one Si", "passivant": "Br", "place": "0.9 Å into the amorphous SiO₂ from interface 1, Si(001) under SiO₂", "stack": "SiO₂ on Si(001) (model 2)", "series": ["one dangling bond's passivants (at H134, a dangling bond on Si, backed by two O and one Si) in a stack of SiO₂ on Si(001) (model 2), by the passivant"], "model": "The clean cell has 257 atoms and is 12.2 × 12.2 Å in the plane. It repeats 18 Å of Si and 12 Å of amorphous SiO₂, with no vacuum. In the plane the Si has r²SCAN's lattice constant (a = 5.444 Å). The film is one small, fully bonded network of about 2.2 g/cm³, which stands in for the glass. The channel's atoms with one, two and three bonds to O number 5, 4 and 3 at interface 1, and 3, 4 and 5 at interface 2. The cell is one of 48 networks that were annealed by switching bonds under a model of springs, with six H atoms on chosen sorts of site. The learned potential PET-MAD relaxed the lowest, and r²SCAN chose among eight for a low energy, a clean gap, a small field in the channel and a usual density. The cell was aged until 47 anneals and pushes with PET-MAD proposed nothing that r²SCAN put 0.01 eV lower. r²SCAN then relaxed its atoms and its period. A real interface has many local structures, and this is only one.", "method": "Plane-wave PAW DFT in our DFT code, with waves that fade out about a cutoff of 510 eV and end at 561, the one k-point (¼, ¼, ¼) and 0.01 eV of Gaussian smearing. The meta-GGA r²SCAN and the screened hybrid HSE06 each relaxed all the atoms, at a fixed lattice. The learned potential PET-MAD, which knows no charge, relaxed 11 starts of the bare defect and 40 with the passivant, and proposed their forms. Rough neutral single points, and then the relaxed states' orbitals, suggested which charges could be stable with the Fermi level between about -1.6 and 2.7 eV on HSE06's scale below. No charge past ±4 was tried, nor past ±2 in a cell that differs from the clean one only by an O atom or an added H. r²SCAN relaxed the likeliest forms, and any that were built by rule, with the charge +1, 0 or −1 when bare and 0 with the passivant. In each charge that the passivated one held, it also relaxed any new form among the lowest two that another learned potential found from those forms and 32 or more distortions. For the passivated defect that search had two rounds, whose starts and forms are counted together, repeats included. The second had more and other distortions, and handed up to twice as many forms to r²SCAN. HSE06 relaxed the lowest of them, and further starts. Each charge's lowest state was then solved again with a free spin and a search for lower electronic states. A charge counts only if it stays at the defect, and its periodic images are removed by this study's own solution of Komsa and Pasquarello's model for layered dielectrics. The single points are only of the charges that HSE06 holds. So small a cell can't show a shallow level. A layer's band edges are calculated apart, in the same functional on a k-mesh, and lined up by the potential at its inner atoms. They are the bulk material's, and lack a thin layer's confinement, though a monolayer's are those of the lone sheet. A crystal's have r²SCAN's shift from spin–orbit coupling, which nothing else has, and a glass's lie in the tails of its bands. No energy has vibrations or temperature.", "known_errors": "Against 10 measured activation energies of H₂'s reaction with dangling bonds and of the H's loss, with zero-point terms, HSE06 was 0.35 eV off on average (16% of their size). That missed our marks, but beat predicting no change between like cases. The others' mean misses were: HISS 0.36 eV (17%), r²SCAN 0.39 eV (18%). At the Si and Ge of a channel, its barriers counted from H₂ in the gas were on average 0.33 eV too low (21%), and its energies to free an H atom 0.48 eV too high (18%). Some of the measured barriers count from H₂ dissolved in the oxide, which could move that first error by 0.1 eV (6%) either way. Those are all in Si, SiGe, SiC or SiO₂, and no other material's, passivant's or step's energy was checked. r²SCAN's anharmonic X–H stretches were on average 2.6% from 12 measured ones, some of them on free surfaces. That failed our check, as it did no better between like cases than predicting no change. Against 10 measured levels of dangling bonds at Si and SiC under SiO₂, HSE06 was 0.58 eV off on average (28% of the gap). That failed our check, as it did no better between like cases than predicting no change. On Si its +1/0 levels were on average 0.31 eV too low (28%), and its 0/−1 levels 0.13 eV too high (12%). On SiC those of a C adatom over a second-layer C, which may not be the measured centre, were 2.01 eV too high (62%). Against 46 measured levels of main-group defects in bulk crystals, placed in the middle of such stacks' channels, HSE06 gave a value for 43, and was 0.13 eV off on average (7% of the gap). That missed our marks, but beat predicting no change between like cases. Against 24 measured levels of transition metals placed likewise, HSE06 was 0.18 eV off on average (13% of the gap). That passed our check. Against 9 measured levels in insulators, which are less surely assigned, HSE06 gave a value for 7, and was 0.54 eV off on average (8% of the insulator's calculated gap), mostly too low. That missed our marks, but beat predicting no change between like cases. Against 36 measured valence offsets at insulators, HSE06 was 0.73 eV off on average (36% of their size), mostly too low. That missed our marks, but beat predicting no change between like cases. HSE06's isotropic hyperfine couplings were a median of 22% from 9 measured ones. That missed our marks, but beat predicting no change between like cases. This stack's HSE06 barrier for holes from Si into amorphous SiO₂, as a mean over its interfaces, is 0.73 eV (16%) under the median of 4 laboratories' measurements. This stack's HSE06 barrier for electrons from the valence edge of Si into amorphous SiO₂, as a mean over its interfaces, is 0.51 eV (12%) under the median of 2 laboratories' measurements. A 4×4 k-mesh moved r²SCAN's formation energies of seven defects by up to 0.03 eV (about 1%) in a stack on Si that is 12 Å wide, and a Si vacancy's by 0.18 eV (about 5%) in one of 11 Å. The search for forms had one round unless the method says two, and it can miss a lower one, above all in a glass. After one round, a harder search put some charge over 0.1 eV lower in r²SCAN in 18 of 70 random defects, by 0.55 eV on average (19% of those formation energies) and up to 1.3. After two, a third round did so in 8 of 50 others, by 0.47 eV on average (23% of those formation energies) and up to 1.0. A state with fewer than two unpaired electrons had our DFT code's light search for lower electronic states, and its standard one lowered none of 180 such states. In 139 defects, VASP's r²SCAN levels on the same structures differed by 0.02 eV on average (0.8% of the first layer's HSE06 gap). In 73 cases drawn at random, a wider search from another seed found a passivated form over 0.1 eV lower in r²SCAN for 21, by up to 3.44 eV (74% of its binding energy). In 69 cases, VASP's r²SCAN binding energy on the same structures differed by 0.03 eV on average (0.5%).", "notes": ["The stack was built round an H atom at this site, so a larger passivant may have less room than one that was there as the insulator grew.", "In each charge the search preferred forms in which the passivant stays as a cap on that atom. One with other bonds can be lower.", "Where a charge has rebonded, that goes into its binding and reaction energies too.", "Bare: In HSE06's charge +1 every held start rebonded, so that the defect left the site at which it was made, or spread into the glass. A level to a charge that stayed includes that rearrangement, which needn't be undone when the carrier returns.", "Bare: In r²SCAN charge 0 lies 1.61 eV lower, by its relaxation alone, once the defect has moved to a site nearby, which isn't counted here.", "Bare: In r²SCAN charge −1 lies 1.92 eV lower, by its relaxation alone, once the defect has moved to a site nearby, which isn't counted here.", "Bare: The defect may have further levels in its own layer's wider gap, since a charge whose orbital lies in the bands of Si can't be kept on it here.", "Bare: At a level outside the gap of Si, one of the two charges would in time give its carrier to those bands. It stays at the defect here, since this thin cell's gap is wider or its own atoms hold it.", "With the passivant: No other charge was run, as no form had an orbital at the defect that could take one in that range. This cell can't show a shallow level.", "With the passivant: The defect may have further levels in its own layer's wider gap, since a charge whose orbital lies in the bands of Si can't be kept on it here.", "With the passivant: In charge 0 it lies 2.0 Å into the amorphous SiO₂ from interface 1, Si(001) under SiO₂."], "conventions": "Edges, levels and orbitals count from each functional's own valence edge of Si, where that layer comes nearest to the bare defect. A built-in field makes that edge vary with depth, which moves any energy that changes the charge. A binding energy is what it takes to remove the passivant, and a reaction energy is negative where passivation gives energy off. An energy at an edge or at mid-gap has the Fermi level there in Si, and each defect in its lowest held charge. Atoms keep their numbers in the clean stack, added ones follow those, and z runs across the layers. Each near atom is at its periodic image nearest the defect, so a bond may cross the cell's edge. An IAO charge is an atom's charge in our DFT code's intrinsic atomic orbitals.", "band_edges_eV": {"HSE06": {"Si": {"valence": 0.0, "conduction": 1.13}, "amorphous SiO₂": {"valence": -3.77, "conduction": 3.71}}, "HISS": {"Si": {"valence": 0.0, "conduction": 1.41}, "amorphous SiO₂": {"valence": -4.25, "conduction": 4.29}}, "TASK": {"Si": {"valence": 0.0, "conduction": 1.0}, "amorphous SiO₂": {"valence": -3.49, "conduction": 5.01}}, "r²SCAN": {"Si": {"valence": 0.0, "conduction": 0.76}, "amorphous SiO₂": {"valence": -3.16, "conduction": 3.2}}, "G₀W₀ from HSE06, in the bulk crystal, on HSE06's scale, with no like correction to the defect's levels": {"known_error": "G₀W₀'s edges aren't shown to be better than the hybrids'. It has no vertex terms or vibrations, its gap of Si is 1.41 eV, or 26% over the 1.12 measured at room temperature, and a start from r²SCAN made seven crystals' gaps 6 to 15% narrower.", "Si": {"valence": -0.55, "conduction": 0.86}}}, "binding_energy_eV": {"against a free Br atom": {"with both in charge 0": {"HSE06": 3.55, "HISS": 3.61, "r²SCAN": 3.75}, "at the valence edge": {"HSE06": 1.8, "HISS": 1.64, "r²SCAN": 2.22}, "at mid-gap": {"HSE06": 2.37, "HISS": 2.35, "r²SCAN": 2.6}, "at the conduction edge": {"HSE06": 2.93, "HISS": 3.05, "r²SCAN": 2.98}}}, "reaction_energy_at_mid-gap_eV": {"exchanging atoms with Br₂ molecules": {"HSE06": -1.23, "HISS": -1.29, "r²SCAN": -1.45}, "from HBr, giving off 1/2 H₂": {"HSE06": -0.69, "HISS": -0.72, "r²SCAN": -0.92}}, "effect on the gap of Si": {"bare, it has the charge +1 across the gap, as a fixed charge or an ionised donor; with the passivant, it is neutral across the gap": ["HSE06", "HISS", "r²SCAN"]}, "lowest_held_charges_as_the_Fermi_level_rises_through_that_gap": {"bare": {"HSE06": ["+1"], "HISS": ["+1"], "TASK": ["+1"], "r²SCAN": ["+1"]}, "passivated": {"HSE06": ["0"], "HISS": ["0"], "r²SCAN": ["0"]}}, "charge_transition_levels_eV": {"bare": {"+1/0, which are never the lowest together in HSE06": {"HSE06": 1.75, "HISS": 1.96, "TASK": 1.69, "r²SCAN": 1.53}, "+1/−1": {"HSE06": 1.53, "HISS": 1.82, "TASK": 1.45, "r²SCAN": 1.29}, "0/−1, which are never the lowest together in HSE06": {"HSE06": 1.31, "HISS": 1.68, "TASK": 1.21, "r²SCAN": 1.05}}, "passivated": "No deep level was found."}, "agreement_of_the_functionals": {"spread_of_the_binding_energy_at_mid-gap": "0.25 eV, or 11% of HSE06's binding energy", "all_give_the_reaction_with_the_elements_one_sign": true, "all_give_one_effect_on_the_gap": true}, "bare_at_mid-gap_in_HSE06": [{"charge": "+1", "net_spin_moment_mu_B": 0, "atoms": [{"atom": "Si133", "bonds_angstrom": {"O234": 1.628, "O215": 1.642, "O256": 1.655, "Si126": 2.421}, "bond_angles_degrees": [105.8, 108.0, 109.0, 109.1, 112.2, 112.7], "iao_charge": 1.48, "iao_charge_in_the_clean_stack": 1.17}, {"atom": "Si120", "bonds_angstrom": {"Si109": 2.289, "Si107": 2.32, "Si5": 2.333}, "bond_angles_degrees": [105.5, 121.0, 124.6], "iao_charge": 0.16, "iao_charge_in_the_clean_stack": 0.48}, {"atom": "O256", "bonds_angstrom": {"Si133": 1.655, "Si115": 1.688}, "bond_angles_degrees": [136.8], "iao_charge": -0.89, "iao_charge_in_the_clean_stack": -0.87}], "new_bonds_angstrom": {"Si133–O256": 1.66}, "broken_bonds_angstrom": {"Si120–O256": 3.2}, "largest_move_of_a_host_atom_angstrom": {"within 5 Å": 1.17, "beyond": 0.24}, "localised_orbitals": [{"eV": 0.29, "spin": "both", "filling": 0.0, "share_on_the_near_atoms": 0.5, "largest_shares": {"Si120": 0.41}}], "included_correction_for_periodic_images_eV": 0.01}], "passivated_in_HSE06": [{"charge": "0", "net_spin_moment_mu_B": 0, "atoms": [{"atom": "Br258", "bonds_angstrom": {"Si133": 2.244}, "iao_charge": -0.23}, {"atom": "Si133", "bonds_angstrom": {"O234": 1.631, "O215": 1.638, "Br258": 2.244, "Si126": 2.477}, "bond_angles_degrees": [100.3, 102.4, 111.8, 113.4, 113.7, 113.8], "iao_charge": 1.22, "iao_charge_in_the_clean_stack": 1.17}], "new_bonds_angstrom": {"Si133–Br258": 2.24}, "largest_move_of_a_host_atom_angstrom": {"within 5 Å": 0.15, "beyond": 0.12}, "localised_orbitals": [{"eV": -3.01, "spin": "both", "filling": 1.0, "share_on_the_near_atoms": 0.43, "largest_shares": {"Br258": 0.36}}], "included_correction_for_periodic_images_eV": 0.0, "near_atoms_angstrom": {"Si133": [0.08, -0.41, -1.04], "Br258": [-0.08, 0.41, 1.04], "O234": [-0.96, -1.66, -0.94], "O215": [1.63, -0.92, -1.11], "Si9": [-1.87, -2.38, 0.23], "Si126": [-0.51, 1.24, -2.8], "O244": [-0.23, 3.13, -0.19], "Si153": [3.02, -0.08, -0.9], "O211": [2.63, 1.45, -1.2], "O246": [-0.97, -2.78, 1.53], "Si146": [-1.28, 2.92, -1.39], "O243": [-3.16, -1.46, 0.55], "O225": [3.74, -0.12, 0.53], "Si140": [0.85, 4.0, 0.6], "H141": [0.67, 3.86, 2.05], "O197": [-2.74, 2.98, 1.84], "O256": [0.61, -2.06, -3.99], "O203": [-0.94, 0.15, 4.59], "O250": [0.95, 1.91, 4.4]}}], "run_times": ["r²SCAN relaxation in our DFT code, 9 runs (256 to 257 atoms): 65 to 170 s each on 16 vCPUs (AMD EPYC).", "search of the defect's forms with the learned potential PET-MAD, 3 runs (256 to 257 atoms): 164 to 336 s each on 16 vCPUs (AMD EPYC, Intel Xeon).", "r²SCAN single point with a search for lower states in our DFT code, 4 runs (256 to 257 atoms): 113 to 255 s each on 16 vCPUs (AMD EPYC).", "r²SCAN rough single points on the proposed forms in our DFT code, 3 runs (256 to 257 atoms): 18 to 102 s each on 16 vCPUs (AMD EPYC, Intel Xeon 6975P-C).", "r²SCAN relaxation in our DFT code (256 atoms): 20 s on one H200.", "HSE06 relaxation in our DFT code, 4 runs (256 to 257 atoms): 17 to 28 s each on one H200.", "HSE06 single point with a search for lower states in our DFT code, 3 runs (256 to 257 atoms): 31 to 37 s each on one H200.", "HSE06 single point with a search for lower states in our DFT code, 2 runs (256 to 257 atoms): 35 to 52 s each on one H100.", "HISS single point with a search for lower states in our DFT code, 2 runs (256 to 257 atoms): 48 to 71 s each on one H100.", "HISS single point with a search for lower states in our DFT code, 3 runs (256 to 257 atoms): 46 to 67 s each on one H200.", "TASK single point with a search for lower states in our DFT code, 4 runs (256 to 257 atoms): 122 to 213 s each on 16 vCPUs (AMD EPYC).", "r²SCAN relaxation in our DFT code, 2 runs (257 atoms): 12 s each on one H100.", "relaxations with a learned potential, and not DFT, 2 runs (257 atoms): 7 to 10 s each on one shared H100.", "r²SCAN single point with a search for lower states in our DFT code (257 atoms): 12 s on one H100.", "HSE06 relaxation in our DFT code (257 atoms): 16 s on one H100."]}